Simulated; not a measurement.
{"formula": "TlGaTe2", "space_group": "I4/mcm", "property": "band gap under pressure", "method": {"name": "r²SCAN+rVV10, from cells of slightly less and more volume with the shape and atoms relaxed, at 0 K", "program": "dft", "known_error": "In our tests of r²SCAN on nine mostly stiff crystals without moments, the gap's dE/d ln V was on average 1.0 eV from the measured one and its dE/dP 7 meV per GPa, though a soft crystal's error per GPa can be many times that."}, "notes": ["The slopes leave out spin–orbit coupling, which can change them.", "The remaining notes are on the crystal's structure and ground state.", "Without spin–orbit coupling, a narrow gap in r²SCAN+rVV10 of a compound of Sb, Te, Hg or Tl can be too wide as well as too narrow.", "With spin–orbit coupling a gap in r²SCAN+rVV10 is usually too narrow, so it needn't be nearer the real one than the gap without."], "values": {"gap_slope_with_pressure_meV_per_GPa": -176, "gap_slope_with_log_volume_eV": 5.04, "least_direct_gap_slope_with_log_volume_eV": 3.42, "hydrostatic_bulk_modulus_GPa": 28.6}, "structure": {"cell": {"a": 8.465, "c": 6.837}, "sites": [["Tl", "4a", 0, 0, 0.25], ["Ga", "4b", 0, 0.5, 0.25], ["Te", "8h", 0.1691, 0.6691, 0]], "relaxed_in": "r²SCAN+rVV10", "starting_structure": "a measured one from the Crystallography Open Database"}, "ground_state": {"method": "r²SCAN+rVV10", "program": "dft", "energy_above_hull_meV_per_atom": 0, "band_gap_eV": 0.67, "band_gap_with_spin_orbit_eV": 0.55, "magnetic_order": "none"}, "notes_on_the_results": {"notes": ["With 2% less and more volume (steps of 0.02 in ln V), and the shape and atoms relaxed, the pressure changes by +0.60 and −0.54 GPa, which is a bulk modulus of 28.6 GPa. Each 1% of volume changes a by 0.40% and c by 0.20%.", "The r²SCAN+rVV10 gap changes by −103 meV when squeezed and by +99 meV when stretched, so dE/d ln V is 5.04 eV and dE/dP is −175.8 meV per GPa.", "The least direct gap changes by −70 meV when squeezed and by +66 meV when stretched, so its dE/d ln V is 3.42 eV and its dE/dP is −119.3 meV per GPa."]}, "run_times": {"this_property": ["r²SCAN+rVV10 relaxation in a fixed cell, 5 runs (8 atoms, 192 k-points): from 6 s (1 step) to 10 s (3 steps) on 16 vCPUs (AMD EPYC), summing to 38 s.", "r²SCAN+rVV10 single point with band energies, 3 runs (8 atoms, 96 k-points): from 12 s to 13 s (both of those: bands at 27 k-points) on 4 vCPUs (AMD EPYC), summing to 38 s.", "Together these used 13 vCPU-minutes."]}}